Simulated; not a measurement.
{"material": "Ca₂N on β-Ga₂O₃(001)", "family": "contacts to zinc oxide and gallium oxide", "design": {"semiconductor": "beta-Ga2O3", "face": "(001)", "contact": "Ca2N"}, "name": "Ca₂N on β-Ga₂O₃(001)", "semiconductor": "beta-Ga2O3", "semiconductor_face": "(001)", "contact": "Ca2N", "contact_structure": "relaxed from COD 2200084", "contact_space_group": "R-3m", "spin": "none, so any magnetic order is left out", "terminating_element": null, "segregated_element": null, "method": "Periodic cells of alternating semiconductor and contact, each with two interfaces and its own orientation of the contact, which takes the strain. The learned potential PET-MAD chose each cell's endings and arrangement. The DFT code then relaxed all but the semiconductor's middle in r²SCAN (PAW, 480 eV). A barrier joins r²SCAN's Fermi level to the bulk's HSE06 band edges through the electrostatic potential in that middle. It and the interface energy are means of the cell's two interfaces. The interface energy is against the bulk semiconductor and the strained contact, whose strain energy is the learned potential's, at the chemical potentials given, which are in the middle of any range that is left free, and against the pure element for any added atoms. That with no reservoir has each cell at the potentials that favour it least, of those that the two crystals allow. A relaxation has settled once its forces are under 0.12 eV/Å and the next step promises under 0.03 eV, or once they are under 0.35 eV/Å and two steps have gained under 0.03 eV.", "check_against_measurements": {"summary": "This method failed its comparison with measurements on such contacts. Against published electron barriers of 28 contacts on ZnO and β-Ga₂O₃, it was 0.57 eV off (root mean square), and 0.28 eV too low on average. The difference between two contacts was 0.75 eV off, which is worse than the 0.25 eV of predicting none, as it makes barriers vary with the metal far more than measured ones do. Compounds and interface energies are unchecked. That comparison came before the search was made to favour stoichiometric faces, and a rerun of most of its cases was still worse than predicting none. The calculated gaps of ZnO and β-Ga₂O₃ are only 2.50 and 4.19 eV, against a measured 3.35 (as quoted in Allen's thesis, University of Canterbury, 2008) and 4.88 (as quoted by Mock et al., Physical Review B 96, 245205, 2017), so hole barriers are probably too low. So these values are this method's, and aren't known to be a real contact's.", "properties": {}}, "notes": ["every interface is clean and at 0 K; the search lets the outer 3 to 4 Å of each crystal mix, which for a reactive metal can take up most or all of the contact, as that may be only 11 Å thick", "the search is short and can miss the lowest arrangement, and the barriers have no image lowering or band bending", "the k-mesh is shifted to leave out the zone's centre, so states at a band's very edge aren't sampled; a negative barrier means that the Fermi level lies in the band, and its size is rough", "in choosing the cells, any more or less O than a stoichiometric face has was priced at whichever end of the semiconductor's range of chemical potentials favours it least"], "caution": "Some of these results are doubtful; see the notes after them.", "electron_barrier_eV": -0.05, "hole_barrier_eV": 4.24, "hse06_band_gap_eV": 4.19, "interface_energy_J_per_m2": -3.65, "interface_energy_with_no_reservoir_J_per_m2": -0.72, "values_are": "means over the cells", "cells_without_a_result": 0, "barrier_standard_error_eV": 0.16, "barrier_standard_error_is": "from the 0.27 eV by which such a contact's cells usually scatter", "chemical_potentials_against_the_elements_eV": {"Ga": -2.61, "O": -1.74, "Ca": -0.67, "N": -1.35}, "cells": [{"contact_face": "(0001)", "contact_strains_percent": [5.8, -5.4], "area_angstrom2": 55.9, "formula": "Ca30Ga49N10O81", "electron_barrier_eV": -0.04, "hole_barrier_eV": 4.22, "interface_energy_J_per_m2": -3.75, "rough_electron_barriers_at_the_semiconductors_upper_and_lower_faces_from_the_field_in_its_middle_eV": [0.11, -0.18], "k_mesh": [4, 4, 1], "largest_force_eV_per_angstrom": 0.104, "relaxation_settled": true, "thickest_mixed_layer_angstrom": 1.5, "contact_atoms": 40, "contact_atoms_over_3.6_angstrom_from_the_semiconductors": 25, "structure_from_the_learned_potential": {"lattice_angstrom": [[-1.519, 6.128, 0.0], [-9.115, 0.0, 0.0], [2.878, -2.426, 40.857]], "species": ["O", "O", "Ca", "Ca", "Ca", "Ca", "Ca", "Ga", "O", "O", "O", "O", "O", "Ga", "Ga", "O", "Ga", "O", "O", "Ga", "Ga", "Ga", "O", "O", "O", "O", "O", "O", "Ga", "Ga", "Ga", "O", "O", "O", "Ga", "Ga", "Ga", "O", "O", "O", "O", "O", "O", "Ga", "Ga", "Ga", "O", "O", "O", "Ga", "Ga", "Ga", "O", "O", "O", "O", "O", "O", "Ga", "Ga", "Ga", "O", "O", "O", "Ga", "Ga", "Ga", "O", "O", "O", "O", "O", "O", "Ga", "Ga", "Ga", "O", "O", "O", "Ga", "Ga", "Ga", "O", "O", "O", "O", "O", "O", "Ga", "Ga", "Ga", "O", "O", "O", "Ga", "Ga", "Ga", "O", "O", "O", "O", "O", "O", "Ga", "Ga", "Ga", "O", "O", "O", "Ga", "Ga", "Ga", "O", "O", "O", "O", "O", "O", "Ga", "Ga", "Ga", "O", "O", "O", "Ga", "Ga", "Ga", "O", "O", "O", "O", "O", "O", "Ca", "Ca", "Ca", "Ca", "Ca", "O", "O", "Ca", "Ca", "Ca", "Ca", "Ca", "N", "N", "N", "N", "N", "Ca", "Ca", "Ca", "Ca", "Ca", "Ca", "Ca", "Ca", "Ca", "Ca", "N", "N", "N", "N", "N", "Ca", "Ca", "Ca", "Ca", "Ca"], "cartesian_positions_angstrom": [[-4.058, 2.556, -13.644], [-1.131, 0.355, -13.658], [-3.187, 4.491, -12.811], [-8.972, 4.94, -12.576], [-2.775, 1.278, -12.389], [-5.758, 1.872, -12.341], [-8.986, 1.631, -12.293], [-5.937, 4.887, -12.173], [-1.398, 3.387, -12.008], [-7.451, 3.543, -11.838], [-7.6, 0.258, -10.892], [-4.604, 0.238, -10.853], [-1.522, 0.158, -10.769], [-4.593, 3.58, -10.293], [-1.541, 3.294, -10.121], [-3.111, 2.344, -10.062], [-7.549, 3.256, -9.964], [-5.994, 2.308, -9.893], [-9.109, 2.291, -9.923], [-6.089, 0.431, -9.529], [-9.138, 0.373, -9.535], [-3.031, 0.455, -9.473], [-1.499, 4.662, -8.899], [-7.598, 4.71, -8.873], [-4.56, 4.717, -8.805], [-7.605, 0.602, -8.166], [-4.555, 0.614, -8.151], [-1.51, 0.623, -8.132], [-3.056, 4.848, -7.404], [-6.065, 4.866, -7.389], [-9.112, 4.852, -7.398], [-3.032, 2.926, -7.221], [-9.102, 2.932, -7.197], [-6.096, 2.94, -7.184], [-4.564, 1.967, -6.827], [-7.596, 1.931, -6.804], [-1.513, 1.961, -6.801], [-1.524, 5.188, -6.293], [-7.596, 5.215, -6.281], [-4.554, 5.213, -6.265], [-7.599, 1.469, -5.054], [-4.558, 1.498, -5.07], [-1.516, 1.487, -5.055], [-1.519, 4.751, -4.484], [-7.596, 4.751, -4.484], [-4.557, 4.751, -4.484], [-9.115, 3.757, -4.196], [-6.076, 3.757, -4.196], [-3.038, 3.757, -4.196], [-9.115, 1.848, -3.866], [-6.076, 1.848, -3.866], [-3.038, 1.848, -3.866], [-1.519, 6.085, -3.178], [-7.596, 6.085, -3.178], [-4.557, 6.085, -3.178], [-7.596, 2.013, -2.462], [-4.557, 2.013, -2.462], [-1.519, 2.013, -2.462], [-7.596, 0.123, -1.775], [-4.557, 0.123, -1.775], [-1.519, 0.123, -1.775], [-9.115, 4.341, -1.445], [-6.076, 4.341, -1.445], [-3.038, 4.341, -1.445], [-7.596, 3.348, -1.156], [-4.557, 3.348, -1.156], [-1.519, 3.348, -1.156], [-9.115, 0.476, -0.616], [-6.076, 0.476, -0.616], [-3.038, 0.476, -0.616], [-7.596, 2.88, 0.616], [-4.557, 2.88, 0.616], [-1.519, 2.88, 0.616], [-9.115, 0.008, 1.156], [-6.076, 0.008, 1.156], [-3.038, 0.008, 1.156], [-9.115, 5.143, 1.445], [-6.076, 5.143, 1.445], [-3.038, 5.143, 1.445], [-9.115, 3.233, 1.775], [-6.076, 3.233, 1.775], [-3.038, 3.233, 1.775], [-9.115, 1.343, 2.462], [-6.076, 1.343, 2.462], [-3.038, 1.343, 2.462], [-7.596, 3.399, 3.178], [-4.557, 3.399, 3.178], [-1.519, 3.399, 3.178], [-7.596, 1.509, 3.866], [-4.557, 1.509, 3.866], [-1.519, 1.509, 3.866], [-9.115, 5.727, 4.196], [-6.076, 5.727, 4.196], [-3.038, 5.727, 4.196], [-7.596, 4.734, 4.484], [-4.557, 4.734, 4.484], [-1.519, 4.734, 4.484], [-9.115, 1.878, 5.034], [-6.072, 1.87, 5.047], [-3.04, 1.878, 5.053], [-7.582, 4.263, 6.257], [-4.555, 4.282, 6.284], [-1.531, 4.279, 6.278], [-9.112, 1.388, 6.782], [-6.066, 1.396, 6.806], [-3.042, 1.423, 6.819], [-7.59, 0.399, 7.128], [-1.526, 0.418, 7.142], [-4.548, 0.41, 7.178], [-9.101, 4.607, 7.367], [-6.075, 4.612, 7.402], [-3.048, 4.639, 7.414], [-9.117, 2.74, 8.082], [-6.061, 2.739, 8.12], [-3.059, 2.766, 8.158], [-7.587, 4.722, 8.811], [-1.536, 4.812, 8.871], [-4.557, 4.806, 8.93], [-1.497, 2.971, 9.475], [-7.562, 2.845, 9.494], [-4.565, 2.948, 9.591], [-7.566, 0.954, 9.821], [-1.552, 1.074, 9.803], [-4.642, 1.008, 9.915], [-0.022, 0.084, 10.075], [-7.633, 6.009, 10.092], [-3.075, 0.086, 10.131], [-9.093, 3.081, 10.725], [-6.046, 3.078, 10.82], [-3.023, 3.14, 10.89], [-7.559, 5.594, 11.868], [-0.208, -0.029, 11.904], [-3.027, 0.138, 11.986], [-1.4, 1.932, 12.204], [-4.925, 1.402, 12.314], [-7.588, 3.37, 12.439], [-3.243, 4.645, 12.551], [-9.206, 5.885, 13.251], [-0.494, 3.677, 13.769], [-6.7, 1.713, 13.803], [-6.383, 1.393, 15.984], [-5.474, 4.967, 16.127], [-3.074, 2.507, 16.146], [-0.759, 0.018, 16.172], [-8.94, 3.619, 15.944], [-9.345, 5.771, 17.109], [-6.9, 3.341, 17.276], [-4.441, 0.868, 17.306], [-3.57, 4.523, 17.4], [-1.158, 2.061, 17.362], [-5.002, 2.888, 18.593], [-2.575, 0.438, 18.658], [-1.606, 4.095, 18.593], [-8.287, 1.66, 18.502], [-7.46, 5.344, 18.443], [-9.413, 5.77, 22.448], [-6.947, 3.326, 22.375], [-4.459, 0.879, 22.356], [-3.568, 4.531, 22.443], [-1.164, 2.095, 22.53], [-1.694, 4.088, 23.786], [-8.342, 1.656, 23.769], [-7.416, 5.358, 23.587], [-4.991, 2.899, 23.608], [-2.602, 0.452, 23.715], [-6.331, 1.248, 24.778], [-5.494, 4.916, 24.834], [-3.104, 2.464, 24.982], [-0.681, -0.011, 25.005], [-8.761, 3.778, 24.953]]}, "structure_relaxed_in_r2scan": {"lattice_angstrom": [[-1.519, 6.128, 0.0], [-9.115, 0.0, 0.0], [3.049, -2.534, 40.913]], "species": ["O", "O", "Ca", "Ca", "Ca", "Ca", "Ca", "Ga", "O", "O", "O", "O", "O", "Ga", "Ga", "O", "Ga", "O", "O", "Ga", "Ga", "Ga", "O", "O", "O", "O", "O", "O", "Ga", "Ga", "Ga", "O", "O", "O", "Ga", "Ga", "Ga", "O", "O", "O", "O", "O", "O", "Ga", "Ga", "Ga", "O", "O", "O", "Ga", "Ga", "Ga", "O", "O", "O", "O", "O", "O", "Ga", "Ga", "Ga", "O", "O", "O", "Ga", "Ga", "Ga", "O", "O", "O", "O", "O", "O", "Ga", "Ga", "Ga", "O", "O", "O", "Ga", "Ga", "Ga", "O", "O", "O", "O", "O", "O", "Ga", "Ga", "Ga", "O", "O", "O", "Ga", "Ga", "Ga", "O", "O", "O", "O", "O", "O", "Ga", "Ga", "Ga", "O", "O", "O", "Ga", "Ga", "Ga", "O", "O", "O", "O", "O", "O", "Ga", "Ga", "Ga", "O", "O", "O", "Ga", "Ga", "Ga", "O", "O", "O", "O", "O", "O", "Ca", "Ca", "Ca", "Ca", "Ca", "O", "O", "Ca", "Ca", "Ca", "Ca", "Ca", "N", "N", "N", "N", "N", "Ca", "Ca", "Ca", "Ca", "Ca", "Ca", "Ca", "Ca", "Ca", "Ca", "N", "N", "N", "N", "N", "Ca", "Ca", "Ca", "Ca", "Ca"], "cartesian_positions_angstrom": [[-3.935, 2.588, -13.658], [-0.9, 0.28, -13.585], [-3.258, 4.519, -12.727], [-9.212, 5.055, -12.648], [-2.713, 1.329, -12.359], [-5.759, 2.174, -12.52], [-8.914, 1.789, -12.335], [-6.237, 5.207, -12.529], [-1.449, 3.388, -11.932], [-7.505, 3.762, -11.825], [-7.643, 0.246, -10.825], [-4.572, 0.235, -10.856], [-1.514, 0.148, -10.73], [-4.505, 3.511, -10.274], [-1.529, 3.283, -10.065], [-3.041, 2.28, -9.87], [-7.524, 3.355, -10.011], [-6.018, 2.336, -9.917], [-9.063, 2.335, -9.903], [-6.089, 0.456, -9.606], [-9.126, 0.4, -9.536], [-3.032, 0.396, -9.497], [-1.495, 4.668, -8.845], [-7.598, 4.744, -8.833], [-4.562, 4.697, -8.755], [-7.603, 0.616, -8.129], [-4.565, 0.619, -8.132], [-1.485, 0.612, -8.089], [-3.05, 4.865, -7.398], [-6.066, 4.887, -7.4], [-9.11, 4.88, -7.41], [-3.03, 2.951, -7.104], [-9.108, 2.954, -7.129], [-6.091, 2.957, -7.122], [-4.563, 1.964, -6.836], [-7.597, 1.945, -6.812], [-1.513, 1.957, -6.8], [-1.516, 5.201, -6.26], [-7.596, 5.221, -6.256], [-4.557, 5.239, -6.235], [-7.599, 1.496, -5.032], [-4.56, 1.517, -5.042], [-1.514, 1.502, -5.025], [-1.519, 4.751, -4.484], [-7.596, 4.751, -4.484], [-4.557, 4.751, -4.484], [-9.115, 3.757, -4.196], [-6.076, 3.757, -4.196], [-3.038, 3.757, -4.196], [-9.115, 1.848, -3.866], [-6.076, 1.848, -3.866], [-3.038, 1.848, -3.866], [-1.519, 6.085, -3.178], [-7.596, 6.085, -3.178], [-4.557, 6.085, -3.178], [-7.596, 2.013, -2.462], [-4.557, 2.013, -2.462], [-1.519, 2.013, -2.462], [-7.596, 0.123, -1.775], [-4.557, 0.123, -1.775], [-1.519, 0.123, -1.775], [-9.115, 4.341, -1.445], [-6.076, 4.341, -1.445], [-3.038, 4.341, -1.445], [-7.596, 3.348, -1.156], [-4.557, 3.348, -1.156], [-1.519, 3.348, -1.156], [-9.115, 0.476, -0.616], [-6.076, 0.476, -0.616], [-3.038, 0.476, -0.616], [-7.596, 2.88, 0.616], [-4.557, 2.88, 0.616], [-1.519, 2.88, 0.616], [-9.115, 0.008, 1.156], [-6.076, 0.008, 1.156], [-3.038, 0.008, 1.156], [-9.115, 5.143, 1.445], [-6.076, 5.143, 1.445], [-3.038, 5.143, 1.445], [-9.115, 3.233, 1.775], [-6.076, 3.233, 1.775], [-3.038, 3.233, 1.775], [-9.115, 1.343, 2.462], [-6.076, 1.343, 2.462], [-3.038, 1.343, 2.462], [-7.596, 3.399, 3.178], [-4.557, 3.399, 3.178], [-1.519, 3.399, 3.178], [-7.596, 1.509, 3.866], [-4.557, 1.509, 3.866], [-1.519, 1.509, 3.866], [-9.115, 5.727, 4.196], [-6.076, 5.727, 4.196], [-3.038, 5.727, 4.196], [-7.596, 4.734, 4.484], [-4.557, 4.734, 4.484], [-1.519, 4.734, 4.484], [-9.115, 1.857, 5.02], [-6.073, 1.85, 5.03], [-3.039, 1.858, 5.034], [-7.581, 4.256, 6.241], [-4.551, 4.27, 6.263], [-1.525, 4.27, 6.26], [-9.11, 1.379, 6.79], [-6.066, 1.382, 6.809], [-3.038, 1.411, 6.819], [-7.588, 0.379, 7.074], [-1.523, 0.395, 7.082], [-4.544, 0.389, 7.115], [-9.098, 4.593, 7.388], [-6.07, 4.593, 7.411], [-3.042, 4.62, 7.422], [-9.112, 2.731, 8.064], [-6.056, 2.728, 8.096], [-3.048, 2.754, 8.13], [-7.576, 4.72, 8.793], [-1.517, 4.8, 8.847], [-4.547, 4.795, 8.882], [-1.48, 2.958, 9.497], [-7.543, 2.837, 9.513], [-4.541, 2.93, 9.593], [-7.556, 0.934, 9.777], [-1.528, 1.054, 9.755], [-4.62, 0.996, 9.871], [-0.007, 0.068, 10.091], [-7.613, 6.008, 10.097], [-3.053, 0.078, 10.107], [-9.067, 3.062, 10.711], [-6.032, 3.068, 10.782], [-2.991, 3.152, 10.836], [-7.55, 5.566, 11.852], [-0.204, -0.048, 11.905], [-3.017, 0.121, 11.937], [-1.365, 1.939, 12.259], [-4.896, 1.346, 12.362], [-7.532, 3.341, 12.48], [-3.281, 4.64, 12.554], [-9.197, 5.842, 13.275], [-0.349, 3.622, 13.764], [-6.652, 1.649, 13.784], [-6.384, 1.429, 16.005], [-5.466, 5.01, 16.173], [-3.092, 2.544, 16.191], [-0.777, 0.066, 16.242], [-8.95, 3.66, 16.0], [-9.342, 5.82, 17.118], [-6.908, 3.383, 17.273], [-4.451, 0.91, 17.328], [-3.587, 4.567, 17.46], [-1.169, 2.107, 17.401], [-5.025, 2.93, 18.636], [-2.597, 0.478, 18.72], [-1.637, 4.109, 18.66], [-8.296, 1.703, 18.54], [-7.473, 5.386, 18.472], [-9.526, 5.726, 22.485], [-7.064, 3.292, 22.413], [-4.57, 0.842, 22.393], [-3.681, 4.491, 22.516], [-1.294, 2.073, 22.594], [-1.796, 4.062, 23.862], [-8.453, 1.636, 23.786], [-7.542, 5.306, 23.622], [-5.113, 2.862, 23.644], [-2.722, 0.414, 23.758], [-6.441, 1.193, 24.8], [-5.628, 4.907, 24.898], [-3.268, 2.429, 25.056], [-0.773, -0.022, 25.029], [-8.865, 3.724, 25.023]]}}, {"contact_face": "(0001)", "contact_strains_percent": [-2.3, -2.5], "area_angstrom2": 74.5, "formula": "Ca41Ga64N14O107", "electron_barrier_eV": -0.1, "hole_barrier_eV": 4.28, "interface_energy_J_per_m2": -3.57, "rough_electron_barriers_at_the_semiconductors_upper_and_lower_faces_from_the_field_in_its_middle_eV": [0.02, -0.22], "k_mesh": [4, 2, 1], "largest_force_eV_per_angstrom": 0.065, "relaxation_settled": true, "thickest_mixed_layer_angstrom": 1.8, "contact_atoms": 55, "contact_atoms_over_3.6_angstrom_from_the_semiconductors": 36, "structure_from_the_learned_potential": {"lattice_angstrom": [[6.077, 0.0, 0.0], [3.038, 12.256, 0.0], [-1.858, 0.873, 41.166]], "species": ["O", "O", "Ca", "Ca", "Ca", "Ca", "Ca", "Ca", "Ca", "O", "O", "O", "O", "O", "O", "O", "O", "Ga", "Ga", "Ga", "Ga", "O", "O", "O", "O", "Ga", "Ga", "Ga", "Ga", "O", "O", "O", "O", "O", "O", "O", "O", "Ga", "Ga", "Ga", "Ga", "O", "O", "O", "O", "Ga", "Ga", "Ga", "Ga", "O", "O", "O", "O", "O", "O", "O", "O", "Ga", "Ga", "Ga", "Ga", "O", "O", "O", "O", "Ga", "Ga", "Ga", "Ga", "O", "O", "O", "O", "O", "O", "O", "O", "Ga", "Ga", "Ga", "Ga", "O", "O", "O", "O", "Ga", "Ga", "Ga", "Ga", "O", "O", "O", "O", "O", "O", "O", "O", "Ga", "Ga", "Ga", "Ga", "O", "O", "O", "O", "Ga", "Ga", "Ga", "Ga", "O", "O", "O", "O", "O", "O", "O", "O", "Ga", "Ga", "Ga", "Ga", "O", "O", "O", "O", "Ga", "Ga", "Ga", "Ga", "O", "O", "O", "O", "O", "O", "O", "O", "Ga", "Ga", "Ga", "Ga", "O", "O", "O", "O", "Ga", "Ga", "Ga", "Ga", "O", "O", "O", "O", "O", "O", "O", "O", "Ga", "Ga", "Ga", "Ga", "O", "O", "O", "O", "Ga", "Ga", "Ga", "Ga", "O", "O", "O", "O", "O", "O", "O", "O", "Ca", "Ca", "Ca", "Ca", "Ca", "Ca", "O", "Ca", "Ca", "Ca", "Ca", "Ca", "Ca", "Ca", "N", "N", "N", "N", "N", "N", "N", "Ca", "Ca", "Ca", "Ca", "Ca", "Ca", "Ca", "Ca", "Ca", "Ca", "Ca", "Ca", "Ca", "Ca", "N", "N", "N", "N", "N", "N", "N", "Ca", "Ca", "Ca", "Ca", "Ca", "Ca", "Ca"], "cartesian_positions_angstrom": [[7.515, 6.07, -13.99], [3.015, 0.136, -13.721], [6.126, 4.774, -12.649], [3.033, 5.04, -12.686], [4.525, 11.208, -12.65], [7.565, 11.194, -12.659], [7.547, 7.832, -12.326], [3.094, 1.762, -12.187], [4.538, 7.94, -12.172], [6.054, 9.633, -11.945], [1.634, 3.532, -11.887], [3.006, 9.619, -11.9], [4.479, 3.595, -11.846], [6.041, 6.433, -10.96], [3.019, 6.488, -10.936], [1.582, 0.151, -10.776], [4.525, 0.152, -10.789], [1.519, 3.27, -10.076], [4.591, 3.289, -10.057], [6.065, 9.511, -10.064], [3.004, 9.478, -10.038], [7.559, 8.451, -9.92], [4.55, 8.473, -9.884], [3.057, 2.29, -9.836], [6.09, 2.307, -9.77], [6.087, 0.409, -9.644], [7.581, 6.549, -9.555], [4.554, 6.548, -9.542], [3.047, 0.389, -9.469], [1.519, 4.714, -8.928], [4.556, 4.718, -8.899], [3.035, 10.842, -8.854], [6.081, 10.803, -8.81], [3.034, 6.741, -8.188], [6.076, 6.743, -8.185], [1.526, 0.597, -8.114], [4.555, 0.6, -8.116], [3.036, 4.867, -7.402], [6.072, 4.871, -7.394], [4.555, 11.004, -7.374], [7.604, 11.006, -7.374], [7.605, 9.062, -7.205], [4.554, 9.063, -7.194], [3.034, 2.958, -7.181], [6.072, 2.966, -7.148], [1.514, 1.952, -6.811], [4.554, 1.952, -6.81], [6.08, 8.089, -6.817], [3.04, 8.073, -6.811], [6.08, 11.324, -6.268], [4.552, 5.233, -6.286], [3.04, 11.331, -6.269], [1.519, 5.228, -6.291], [3.038, 7.604, -5.062], [1.519, 1.487, -5.057], [6.077, 7.611, -5.067], [4.555, 1.487, -5.057], [6.076, 10.878, -4.484], [4.557, 4.751, -4.484], [3.038, 10.878, -4.484], [1.519, 4.751, -4.484], [3.038, 3.757, -4.196], [4.557, 9.885, -4.196], [6.076, 3.757, -4.196], [7.596, 9.885, -4.196], [3.038, 1.848, -3.866], [4.557, 7.976, -3.866], [6.076, 1.848, -3.866], [7.596, 7.976, -3.866], [6.076, 12.213, -3.178], [4.557, 6.085, -3.178], [3.038, 12.213, -3.178], [1.519, 6.085, -3.178], [3.038, 8.141, -2.462], [1.519, 2.013, -2.462], [6.076, 8.141, -2.462], [4.557, 2.013, -2.462], [3.038, 6.251, -1.775], [1.519, 0.123, -1.775], [6.076, 6.251, -1.775], [4.557, 0.123, -1.775], [3.038, 4.341, -1.445], [4.557, 10.469, -1.445], [6.076, 4.341, -1.445], [7.596, 10.469, -1.445], [3.038, 9.476, -1.156], [1.519, 3.348, -1.156], [6.076, 9.476, -1.156], [4.557, 3.348, -1.156], [3.038, 0.476, -0.616], [4.557, 6.604, -0.616], [6.076, 0.476, -0.616], [7.596, 6.604, -0.616], [3.038, 9.008, 0.616], [1.519, 2.88, 0.616], [6.076, 9.008, 0.616], [4.557, 2.88, 0.616], [3.038, 0.008, 1.156], [4.557, 6.136, 1.156], [6.076, 0.008, 1.156], [7.596, 6.136, 1.156], [3.038, 5.143, 1.445], [4.557, 11.271, 1.445], [6.076, 5.143, 1.445], [7.596, 11.271, 1.445], [3.038, 3.233, 1.775], [4.557, 9.361, 1.775], [6.076, 3.233, 1.775], [7.596, 9.361, 1.775], [3.038, 1.343, 2.462], [4.557, 7.471, 2.462], [6.076, 1.343, 2.462], [7.596, 7.471, 2.462], [3.038, 9.527, 3.178], [1.519, 3.399, 3.178], [6.076, 9.527, 3.178], [4.557, 3.399, 3.178], [3.038, 7.636, 3.866], [1.519, 1.509, 3.866], [6.076, 7.636, 3.866], [4.557, 1.509, 3.866], [3.038, 5.727, 4.196], [4.557, 11.855, 4.196], [6.076, 5.727, 4.196], [7.596, 11.855, 4.196], [3.038, 10.861, 4.484], [1.519, 4.734, 4.484], [6.076, 10.861, 4.484], [4.557, 4.734, 4.484], [3.04, 1.87, 5.056], [4.558, 8.004, 5.06], [6.075, 1.868, 5.056], [7.596, 8.004, 5.052], [3.039, 10.405, 6.284], [1.519, 4.274, 6.273], [6.071, 10.398, 6.279], [4.558, 4.27, 6.271], [7.598, 7.522, 6.801], [6.077, 1.39, 6.807], [3.039, 1.405, 6.811], [4.558, 7.538, 6.817], [3.042, 6.529, 7.155], [1.522, 0.399, 7.157], [6.075, 6.538, 7.174], [4.554, 0.402, 7.183], [6.074, 4.614, 7.378], [7.589, 10.742, 7.386], [3.042, 4.606, 7.383], [4.559, 10.742, 7.402], [7.595, 8.883, 8.115], [6.076, 2.749, 8.117], [3.044, 2.752, 8.129], [4.558, 8.882, 8.162], [1.519, 4.777, 8.858], [4.568, 4.765, 8.868], [6.08, 10.884, 8.897], [3.048, 10.91, 8.908], [3.008, 9.06, 9.493], [1.502, 2.937, 9.497], [6.1, 9.055, 9.582], [4.588, 2.938, 9.568], [3.054, 7.148, 9.797], [1.538, 1.03, 9.797], [6.081, 7.134, 9.855], [4.565, 1.021, 9.867], [6.088, 12.277, 10.074], [4.564, 6.13, 10.07], [1.533, 6.132, 10.073], [0.016, 0.036, 10.12], [3.041, 3.125, 10.814], [7.605, 9.116, 10.838], [6.084, 3.026, 10.843], [4.577, 9.193, 10.922], [6.027, 12.255, 11.917], [4.504, 6.127, 11.913], [1.608, 6.076, 11.915], [3.139, 12.259, 11.963], [3.008, 7.884, 12.129], [1.552, 1.82, 12.185], [6.101, 7.577, 12.27], [4.531, 1.539, 12.324], [4.628, 10.758, 12.577], [3.111, 4.571, 12.584], [3.026, 2.654, 13.792], [3.752, 6.619, 16.181], [6.781, 4.838, 16.086], [3.698, 2.982, 15.959], [3.776, 10.016, 16.258], [6.795, 8.327, 16.196], [0.751, 1.242, 16.148], [6.806, 11.744, 16.217], [2.741, 8.291, 17.496], [5.778, 6.54, 17.404], [2.721, 4.798, 17.298], [8.817, 11.791, 17.448], [5.793, 10.036, 17.507], [5.802, 3.04, 17.265], [2.744, 1.266, 17.379], [4.743, 4.746, 18.57], [1.73, 3.054, 18.585], [4.77, 1.332, 18.627], [4.787, 8.266, 18.767], [7.797, 6.512, 18.682], [4.774, 11.813, 18.74], [7.816, 10.044, 18.778], [2.709, 8.19, 22.6], [5.76, 6.476, 22.601], [2.744, 4.739, 22.648], [8.808, 11.74, 22.553], [5.759, 9.928, 22.57], [5.775, 2.973, 22.641], [2.703, 1.234, 22.591], [7.794, 9.962, 23.78], [4.748, 8.211, 23.868], [7.782, 6.472, 23.87], [4.726, 1.232, 23.865], [4.732, 11.709, 23.832], [4.755, 4.72, 23.916], [1.713, 2.98, 23.919], [3.808, 6.528, 25.208], [6.783, 4.782, 25.112], [3.715, 2.948, 25.123], [3.69, 9.955, 25.048], [6.746, 8.142, 25.224], [0.714, 1.185, 25.198], [6.784, 11.67, 24.995]]}, "structure_relaxed_in_r2scan": {"lattice_angstrom": [[6.077, 0.0, 0.0], [3.038, 12.256, 0.0], [-1.971, 0.666, 41.215]], "species": ["O", "O", "Ca", "Ca", "Ca", "Ca", "Ca", "Ca", "Ca", "O", "O", "O", "O", "O", "O", "O", "O", "Ga", "Ga", "Ga", "Ga", "O", "O", "O", "O", "Ga", "Ga", "Ga", "Ga", "O", "O", "O", "O", "O", "O", "O", "O", "Ga", "Ga", "Ga", "Ga", "O", "O", "O", "O", "Ga", "Ga", "Ga", "Ga", "O", "O", "O", "O", "O", "O", "O", "O", "Ga", "Ga", "Ga", "Ga", "O", "O", "O", "O", "Ga", "Ga", "Ga", "Ga", "O", "O", "O", "O", "O", "O", "O", "O", "Ga", "Ga", "Ga", "Ga", "O", "O", "O", "O", "Ga", "Ga", "Ga", "Ga", "O", "O", "O", "O", "O", "O", "O", "O", "Ga", "Ga", "Ga", "Ga", "O", "O", "O", "O", "Ga", "Ga", "Ga", "Ga", "O", "O", "O", "O", "O", "O", "O", "O", "Ga", "Ga", "Ga", "Ga", "O", "O", "O", "O", "Ga", "Ga", "Ga", "Ga", "O", "O", "O", "O", "O", "O", "O", "O", "Ga", "Ga", "Ga", "Ga", "O", "O", "O", "O", "Ga", "Ga", "Ga", "Ga", "O", "O", "O", "O", "O", "O", "O", "O", "Ga", "Ga", "Ga", "Ga", "O", "O", "O", "O", "Ga", "Ga", "Ga", "Ga", "O", "O", "O", "O", "O", "O", "O", "O", "Ca", "Ca", "Ca", "Ca", "Ca", "Ca", "O", "Ca", "Ca", "Ca", "Ca", "Ca", "Ca", "Ca", "N", "N", "N", "N", "N", "N", "N", "Ca", "Ca", "Ca", "Ca", "Ca", "Ca", "Ca", "Ca", "Ca", "Ca", "Ca", "Ca", "Ca", "Ca", "N", "N", "N", "N", "N", "N", "N", "Ca", "Ca", "Ca", "Ca", "Ca", "Ca", "Ca"], "cartesian_positions_angstrom": [[7.578, 6.125, -13.973], [2.998, 0.094, -13.726], [6.148, 4.666, -12.834], [3.066, 5.052, -12.729], [4.492, 11.246, -12.664], [7.54, 11.16, -12.672], [7.511, 7.812, -12.41], [3.156, 1.824, -12.306], [4.505, 7.971, -12.18], [6.027, 9.636, -11.903], [1.664, 3.574, -11.873], [2.986, 9.628, -11.848], [4.519, 3.646, -11.807], [6.047, 6.422, -10.921], [3.022, 6.484, -10.906], [1.568, 0.136, -10.745], [4.524, 0.143, -10.772], [1.526, 3.275, -10.096], [4.598, 3.292, -10.051], [6.056, 9.489, -10.05], [2.991, 9.463, -10.014], [7.55, 8.444, -9.857], [4.538, 8.463, -9.836], [3.062, 2.288, -9.84], [6.1, 2.311, -9.735], [6.081, 0.413, -9.656], [7.569, 6.533, -9.597], [4.554, 6.532, -9.566], [3.044, 0.394, -9.503], [1.516, 4.705, -8.896], [4.553, 4.71, -8.856], [3.03, 10.838, -8.817], [6.078, 10.802, -8.792], [3.032, 6.734, -8.16], [6.07, 6.733, -8.153], [1.534, 0.597, -8.09], [4.545, 0.601, -8.096], [3.033, 4.877, -7.415], [6.071, 4.876, -7.406], [4.554, 11.013, -7.386], [7.602, 11.013, -7.386], [7.603, 9.072, -7.13], [4.554, 9.074, -7.125], [3.033, 2.966, -7.127], [6.071, 2.972, -7.086], [1.514, 1.953, -6.817], [4.552, 1.953, -6.816], [6.079, 8.078, -6.823], [3.04, 8.063, -6.818], [6.079, 11.331, -6.249], [4.55, 5.231, -6.265], [3.039, 11.343, -6.249], [1.517, 5.226, -6.27], [3.038, 7.621, -5.037], [1.52, 1.504, -5.034], [6.077, 7.626, -5.042], [4.555, 1.503, -5.034], [6.076, 10.878, -4.484], [4.557, 4.751, -4.484], [3.038, 10.878, -4.484], [1.519, 4.751, -4.484], [3.038, 3.757, -4.196], [4.557, 9.885, -4.196], [6.076, 3.757, -4.196], [7.596, 9.885, -4.196], [3.038, 1.848, -3.866], [4.557, 7.976, -3.866], [6.076, 1.848, -3.866], [7.596, 7.976, -3.866], [6.076, 12.213, -3.178], [4.557, 6.085, -3.178], [3.038, 12.213, -3.178], [1.519, 6.085, -3.178], [3.038, 8.141, -2.462], [1.519, 2.013, -2.462], [6.076, 8.141, -2.462], [4.557, 2.013, -2.462], [3.038, 6.251, -1.775], [1.519, 0.123, -1.775], [6.076, 6.251, -1.775], [4.557, 0.123, -1.775], [3.038, 4.341, -1.445], [4.557, 10.469, -1.445], [6.076, 4.341, -1.445], [7.596, 10.469, -1.445], [3.038, 9.476, -1.156], [1.519, 3.348, -1.156], [6.076, 9.476, -1.156], [4.557, 3.348, -1.156], [3.038, 0.476, -0.616], [4.557, 6.604, -0.616], [6.076, 0.476, -0.616], [7.596, 6.604, -0.616], [3.038, 9.008, 0.616], [1.519, 2.88, 0.616], [6.076, 9.008, 0.616], [4.557, 2.88, 0.616], [3.038, 0.008, 1.156], [4.557, 6.136, 1.156], [6.076, 0.008, 1.156], [7.596, 6.136, 1.156], [3.038, 5.143, 1.445], [4.557, 11.271, 1.445], [6.076, 5.143, 1.445], [7.596, 11.271, 1.445], [3.038, 3.233, 1.775], [4.557, 9.361, 1.775], [6.076, 3.233, 1.775], [7.596, 9.361, 1.775], [3.038, 1.343, 2.462], [4.557, 7.471, 2.462], [6.076, 1.343, 2.462], [7.596, 7.471, 2.462], [3.038, 9.527, 3.178], [1.519, 3.399, 3.178], [6.076, 9.527, 3.178], [4.557, 3.399, 3.178], [3.038, 7.636, 3.866], [1.519, 1.509, 3.866], [6.076, 7.636, 3.866], [4.557, 1.509, 3.866], [3.038, 5.727, 4.196], [4.557, 11.855, 4.196], [6.076, 5.727, 4.196], [7.596, 11.855, 4.196], [3.038, 10.861, 4.484], [1.519, 4.734, 4.484], [6.076, 10.861, 4.484], [4.557, 4.734, 4.484], [3.039, 1.856, 5.032], [4.558, 7.991, 5.035], [6.075, 1.854, 5.029], [7.594, 7.988, 5.029], [3.039, 10.398, 6.262], [1.517, 4.272, 6.249], [6.073, 10.396, 6.262], [4.556, 4.269, 6.25], [7.594, 7.529, 6.808], [6.076, 1.398, 6.811], [3.037, 1.409, 6.817], [4.555, 7.543, 6.82], [3.04, 6.524, 7.086], [1.521, 0.388, 7.084], [6.071, 6.533, 7.112], [4.553, 0.394, 7.108], [6.071, 4.603, 7.388], [7.591, 10.737, 7.402], [3.039, 4.6, 7.392], [4.558, 10.739, 7.412], [7.594, 8.885, 8.097], [6.074, 2.756, 8.082], [3.033, 2.76, 8.1], [4.554, 8.886, 8.133], [1.511, 4.793, 8.81], [4.559, 4.77, 8.834], [6.074, 10.894, 8.88], [3.032, 10.923, 8.862], [3.012, 9.075, 9.507], [1.496, 2.95, 9.509], [6.086, 9.065, 9.616], [4.566, 2.947, 9.617], [3.047, 7.157, 9.744], [1.523, 1.04, 9.738], [6.071, 7.141, 9.836], [4.538, 1.034, 9.816], [6.066, 12.3, 10.079], [4.551, 6.136, 10.051], [1.529, 6.14, 10.051], [-0.005, 0.066, 10.089], [3.011, 3.168, 10.791], [7.608, 9.127, 10.81], [6.089, 3.065, 10.789], [4.544, 9.222, 10.877], [5.984, 12.253, 11.896], [4.476, 6.115, 11.873], [1.618, 6.053, 11.868], [3.11, 12.245, 11.899], [2.996, 7.868, 12.136], [1.503, 1.851, 12.239], [6.094, 7.47, 12.352], [4.505, 1.426, 12.516], [4.565, 10.8, 12.616], [3.112, 4.568, 12.674], [2.998, 2.612, 13.803], [3.776, 6.563, 16.205], [6.811, 4.776, 16.133], [3.747, 2.952, 15.974], [3.801, 9.989, 16.267], [6.825, 8.27, 16.24], [0.766, 1.228, 16.145], [6.833, 11.724, 16.208], [2.764, 8.258, 17.51], [5.806, 6.508, 17.437], [2.759, 4.76, 17.345], [8.846, 11.754, 17.462], [5.814, 10.004, 17.509], [5.831, 3.003, 17.349], [2.782, 1.232, 17.382], [4.775, 4.713, 18.614], [1.772, 3.004, 18.611], [4.797, 1.289, 18.642], [4.8, 8.238, 18.772], [7.824, 6.474, 18.71], [4.798, 11.784, 18.725], [7.835, 10.016, 18.771], [2.715, 8.211, 22.634], [5.768, 6.495, 22.627], [2.749, 4.754, 22.628], [8.81, 11.74, 22.588], [5.765, 9.939, 22.616], [5.773, 2.974, 22.623], [2.7, 1.234, 22.601], [7.793, 9.971, 23.828], [4.758, 8.234, 23.897], [7.792, 6.484, 23.876], [4.737, 1.227, 23.851], [4.729, 11.724, 23.86], [4.762, 4.735, 23.89], [1.714, 2.982, 23.87], [3.812, 6.532, 25.217], [6.799, 4.759, 25.094], [3.721, 2.977, 25.1], [3.702, 9.972, 25.086], [6.756, 8.143, 25.256], [0.704, 1.208, 25.224], [6.767, 11.7, 25.02]]}}, {"contact_face": "(0001)", "contact_strains_percent": [5.8, -5.4], "area_angstrom2": 55.9, "formula": "Ca30Ga48N10O80", "electron_barrier_eV": -0.03, "hole_barrier_eV": 4.22, "interface_energy_J_per_m2": -3.63, "k_mesh": [4, 4, 1], "largest_force_eV_per_angstrom": 0.05, "relaxation_settled": true, "thickest_mixed_layer_angstrom": 1.9, "contact_atoms": 40, "contact_atoms_over_3.6_angstrom_from_the_semiconductors": 26, "structure_from_the_learned_potential": {"lattice_angstrom": [[-1.519, 6.128, 0.0], [-9.115, 0.0, 0.0], [-3.95, -1.578, 41.204]], "species": ["O", "Ca", "Ca", "Ca", "Ca", "Ca", "O", "O", "O", "O", "O", "O", "Ga", "Ga", "Ga", "O", "O", "O", "Ga", "Ga", "Ga", "O", "O", "O", "O", "O", "O", "Ga", "Ga", "Ga", "O", "O", "O", "Ga", "Ga", "Ga", "O", "O", "O", "O", "O", "O", "Ga", "Ga", "Ga", "O", "O", "O", "Ga", "Ga", "Ga", "O", "O", "O", "O", "O", "O", "Ga", "Ga", "Ga", "O", "O", "O", "Ga", "Ga", "Ga", "O", "O", "O", "O", "O", "O", "Ga", "Ga", "Ga", "O", "O", "O", "Ga", "Ga", "Ga", "O", "O", "O", "O", "O", "O", "Ga", "Ga", "Ga", "O", "O", "O", "Ga", "Ga", "Ga", "O", "O", "O", "O", "O", "O", "Ga", "Ga", "Ga", "O", "O", "O", "Ga", "Ga", "Ga", "O", "O", "O", "O", "O", "O", "Ga", "Ga", "Ga", "O", "O", "O", "Ga", "Ga", "Ga", "O", "O", "O", "O", "O", "O", "Ca", "Ca", "Ca", "Ca", "Ca", "O", "Ca", "Ca", "Ca", "Ca", "Ca", "N", "N", "N", "N", "N", "Ca", "Ca", "Ca", "Ca", "Ca", "Ca", "Ca", "Ca", "Ca", "Ca", "N", "N", "N", "N", "N", "Ca", "Ca", "Ca", "Ca", "Ca"], "cartesian_positions_angstrom": [[-7.086, 1.723, -14.17], [-5.95, 3.486, -13.26], [-8.837, 2.076, -12.531], [-6.355, -0.053, -12.414], [-2.542, 5.0, -12.428], [-3.172, 1.563, -12.11], [-1.553, 3.161, -11.928], [-7.621, 3.883, -11.916], [-4.31, 3.591, -11.907], [-8.205, 0.153, -11.326], [-1.751, 0.226, -10.794], [-4.707, 0.258, -10.75], [-7.602, 3.457, -10.135], [-4.596, 3.374, -10.119], [-1.523, 3.214, -10.073], [-6.14, 2.365, -9.965], [-9.047, 2.324, -9.912], [-3.114, 2.312, -9.772], [-9.203, 0.393, -9.717], [-3.103, 0.393, -9.459], [-5.975, 0.563, -9.336], [-1.545, 4.691, -8.95], [-7.632, 4.758, -8.856], [-4.631, 4.681, -8.829], [-7.597, 0.617, -8.234], [-1.522, 0.596, -8.145], [-4.54, 0.629, -8.043], [-9.125, 4.86, -7.442], [-3.025, 4.874, -7.408], [-6.086, 4.834, -7.358], [-6.093, 2.912, -7.204], [-9.129, 2.936, -7.207], [-3.02, 2.965, -7.142], [-7.624, 1.93, -6.837], [-1.517, 1.934, -6.811], [-4.544, 2.014, -6.756], [-1.502, 5.221, -6.295], [-7.614, 5.199, -6.283], [-4.554, 5.183, -6.277], [-7.599, 1.486, -5.076], [-4.558, 1.477, -5.039], [-1.52, 1.473, -5.057], [-1.519, 4.751, -4.484], [-7.596, 4.751, -4.484], [-4.557, 4.751, -4.484], [-9.115, 3.757, -4.196], [-6.076, 3.757, -4.196], [-3.038, 3.757, -4.196], [-9.115, 1.848, -3.866], [-6.076, 1.848, -3.866], [-3.038, 1.848, -3.866], [-1.519, 6.085, -3.178], [-7.596, 6.085, -3.178], [-4.557, 6.085, -3.178], [-7.596, 2.013, -2.462], [-4.557, 2.013, -2.462], [-1.519, 2.013, -2.462], [-7.596, 0.123, -1.775], [-4.557, 0.123, -1.775], [-1.519, 0.123, -1.775], [-9.115, 4.341, -1.445], [-6.076, 4.341, -1.445], [-3.038, 4.341, -1.445], [-7.596, 3.348, -1.156], [-4.557, 3.348, -1.156], [-1.519, 3.348, -1.156], [-9.115, 0.476, -0.616], [-6.076, 0.476, -0.616], [-3.038, 0.476, -0.616], [-7.596, 2.88, 0.616], [-4.557, 2.88, 0.616], [-1.519, 2.88, 0.616], [-9.115, 0.008, 1.156], [-6.076, 0.008, 1.156], [-3.038, 0.008, 1.156], [-9.115, 5.143, 1.445], [-6.076, 5.143, 1.445], [-3.038, 5.143, 1.445], [-9.115, 3.233, 1.775], [-6.076, 3.233, 1.775], [-3.038, 3.233, 1.775], [-9.115, 1.343, 2.462], [-6.076, 1.343, 2.462], [-3.038, 1.343, 2.462], [-7.596, 3.399, 3.178], [-4.557, 3.399, 3.178], [-1.519, 3.399, 3.178], [-7.596, 1.509, 3.866], [-4.557, 1.509, 3.866], [-1.519, 1.509, 3.866], [-9.115, 5.727, 4.196], [-6.076, 5.727, 4.196], [-3.038, 5.727, 4.196], [-7.596, 4.734, 4.484], [-4.557, 4.734, 4.484], [-1.519, 4.734, 4.484], [-9.113, 1.872, 5.056], [-6.077, 1.879, 5.055], [-3.038, 1.872, 5.049], [-7.601, 4.278, 6.286], [-4.564, 4.272, 6.274], [-1.509, 4.271, 6.27], [-3.034, 1.392, 6.799], [-6.077, 1.416, 6.81], [-9.108, 1.404, 6.812], [-4.562, 0.415, 7.163], [-1.512, 0.402, 7.157], [-7.589, 0.414, 7.18], [-3.03, 4.608, 7.374], [-6.082, 4.625, 7.396], [-9.12, 4.623, 7.408], [-3.032, 2.747, 8.105], [-9.108, 2.749, 8.145], [-6.092, 2.75, 8.158], [-4.572, 4.78, 8.841], [-1.502, 4.752, 8.857], [-7.576, 4.807, 8.911], [-4.535, 2.964, 9.507], [-1.515, 2.872, 9.52], [-7.607, 2.952, 9.559], [-4.515, 1.068, 9.835], [-1.536, 0.985, 9.849], [-7.661, 1.016, 9.875], [-6.074, 0.111, 10.067], [-4.556, 6.113, 10.089], [-1.573, 6.085, 10.102], [-3.014, 3.176, 10.774], [-9.07, 3.099, 10.862], [-6.077, 3.066, 10.884], [-4.759, 5.822, 11.881], [-6.046, 0.125, 11.925], [-1.556, 5.853, 11.934], [-7.74, 1.467, 12.221], [-4.293, 1.8, 12.21], [-1.443, 3.655, 12.429], [-6.436, 4.559, 12.538], [-1.713, 0.188, 13.287], [-2.529, 2.134, 13.748], [-5.754, 1.06, 16.295], [-8.121, 3.511, 16.282], [-10.507, 5.976, 16.349], [-2.42, 2.314, 16.073], [-4.877, 4.709, 16.289], [-4.36, 2.697, 17.444], [-6.767, 5.171, 17.548], [-7.658, 1.488, 17.564], [-10.086, 3.941, 17.474], [-3.43, 6.384, 17.381], [-8.672, 5.583, 18.815], [-9.646, 1.93, 18.713], [-2.927, 4.345, 18.684], [-3.797, 0.704, 18.707], [-6.256, 3.123, 18.791], [-4.501, 2.802, 22.672], [-6.889, 5.216, 22.67], [-7.867, 1.533, 22.667], [-10.26, 3.983, 22.677], [-3.581, 6.429, 22.627], [-3.093, 4.403, 23.903], [-3.996, 0.737, 23.904], [-6.446, 3.179, 23.879], [-8.862, 5.645, 23.878], [-9.784, 1.944, 23.94], [-5.983, 1.164, 25.081], [-8.325, 3.704, 25.125], [-10.878, 6.002, 25.189], [-2.614, 2.306, 25.107], [-4.908, 4.954, 25.265]]}, "structure_relaxed_in_r2scan": {"lattice_angstrom": [[-1.519, 6.128, 0.0], [-9.115, 0.0, 0.0], [-3.887, -1.492, 41.285]], "species": ["O", "Ca", "Ca", "Ca", "Ca", "Ca", "O", "O", "O", "O", "O", "O", "Ga", "Ga", "Ga", "O", "O", "O", "Ga", "Ga", "Ga", "O", "O", "O", "O", "O", "O", "Ga", "Ga", "Ga", "O", "O", "O", "Ga", "Ga", "Ga", "O", "O", "O", "O", "O", "O", "Ga", "Ga", "Ga", "O", "O", "O", "Ga", "Ga", "Ga", "O", "O", "O", "O", "O", "O", "Ga", "Ga", "Ga", "O", "O", "O", "Ga", "Ga", "Ga", "O", "O", "O", "O", "O", "O", "Ga", "Ga", "Ga", "O", "O", "O", "Ga", "Ga", "Ga", "O", "O", "O", "O", "O", "O", "Ga", "Ga", "Ga", "O", "O", "O", "Ga", "Ga", "Ga", "O", "O", "O", "O", "O", "O", "Ga", "Ga", "Ga", "O", "O", "O", "Ga", "Ga", "Ga", "O", "O", "O", "O", "O", "O", "Ga", "Ga", "Ga", "O", "O", "O", "Ga", "Ga", "Ga", "O", "O", "O", "O", "O", "O", "Ca", "Ca", "Ca", "Ca", "Ca", "O", "Ca", "Ca", "Ca", "Ca", "Ca", "N", "N", "N", "N", "N", "Ca", "Ca", "Ca", "Ca", "Ca", "Ca", "Ca", "Ca", "Ca", "Ca", "N", "N", "N", "N", "N", "Ca", "Ca", "Ca", "Ca", "Ca"], "cartesian_positions_angstrom": [[-7.123, 1.542, -14.089], [-5.965, 3.298, -13.303], [-8.831, 2.038, -12.486], [-6.324, -0.191, -12.566], [-2.743, 4.903, -12.555], [-3.118, 1.579, -12.145], [-1.518, 3.269, -11.897], [-7.568, 3.794, -11.872], [-4.357, 3.528, -11.867], [-7.644, 0.268, -10.817], [-1.566, 0.224, -10.804], [-4.603, 0.28, -10.782], [-7.563, 3.423, -10.096], [-4.56, 3.329, -10.075], [-1.493, 3.28, -10.068], [-6.091, 2.397, -9.763], [-9.051, 2.345, -9.862], [-3.041, 2.308, -9.771], [-9.129, 0.428, -9.595], [-3.087, 0.395, -9.502], [-6.112, 0.495, -9.567], [-1.531, 4.696, -8.87], [-7.612, 4.753, -8.823], [-4.569, 4.696, -8.824], [-7.614, 0.622, -8.114], [-1.516, 0.608, -8.116], [-4.563, 0.62, -8.083], [-9.118, 4.893, -7.418], [-3.038, 4.879, -7.406], [-6.095, 4.889, -7.39], [-6.088, 2.975, -7.073], [-9.128, 2.967, -7.121], [-3.04, 2.967, -7.09], [-7.609, 1.964, -6.818], [-1.524, 1.954, -6.814], [-4.566, 1.973, -6.801], [-1.521, 5.217, -6.261], [-7.61, 5.227, -6.248], [-4.559, 5.222, -6.254], [-7.6, 1.506, -5.033], [-4.558, 1.501, -5.025], [-1.519, 1.5, -5.032], [-1.519, 4.751, -4.484], [-7.596, 4.751, -4.484], [-4.557, 4.751, -4.484], [-9.115, 3.757, -4.196], [-6.076, 3.757, -4.196], [-3.038, 3.757, -4.196], [-9.115, 1.848, -3.866], [-6.076, 1.848, -3.866], [-3.038, 1.848, -3.866], [-1.519, 6.085, -3.178], [-7.596, 6.085, -3.178], [-4.557, 6.085, -3.178], [-7.596, 2.013, -2.462], [-4.557, 2.013, -2.462], [-1.519, 2.013, -2.462], [-7.596, 0.123, -1.775], [-4.557, 0.123, -1.775], [-1.519, 0.123, -1.775], [-9.115, 4.341, -1.445], [-6.076, 4.341, -1.445], [-3.038, 4.341, -1.445], [-7.596, 3.348, -1.156], [-4.557, 3.348, -1.156], [-1.519, 3.348, -1.156], [-9.115, 0.476, -0.616], [-6.076, 0.476, -0.616], [-3.038, 0.476, -0.616], [-7.596, 2.88, 0.616], [-4.557, 2.88, 0.616], [-1.519, 2.88, 0.616], [-9.115, 0.008, 1.156], [-6.076, 0.008, 1.156], [-3.038, 0.008, 1.156], [-9.115, 5.143, 1.445], [-6.076, 5.143, 1.445], [-3.038, 5.143, 1.445], [-9.115, 3.233, 1.775], [-6.076, 3.233, 1.775], [-3.038, 3.233, 1.775], [-9.115, 1.343, 2.462], [-6.076, 1.343, 2.462], [-3.038, 1.343, 2.462], [-7.596, 3.399, 3.178], [-4.557, 3.399, 3.178], [-1.519, 3.399, 3.178], [-7.596, 1.509, 3.866], [-4.557, 1.509, 3.866], [-1.519, 1.509, 3.866], [-9.115, 5.727, 4.196], [-6.076, 5.727, 4.196], [-3.038, 5.727, 4.196], [-7.596, 4.734, 4.484], [-4.557, 4.734, 4.484], [-1.519, 4.734, 4.484], [-9.112, 1.857, 5.031], [-6.079, 1.86, 5.032], [-3.039, 1.857, 5.025], [-7.603, 4.275, 6.263], [-4.567, 4.262, 6.251], [-1.51, 4.262, 6.248], [-3.039, 1.393, 6.803], [-6.08, 1.413, 6.815], [-9.115, 1.402, 6.813], [-4.565, 0.4, 7.093], [-1.517, 0.385, 7.068], [-7.594, 0.402, 7.117], [-3.033, 4.597, 7.385], [-6.085, 4.613, 7.404], [-9.121, 4.61, 7.416], [-3.04, 2.749, 8.078], [-9.109, 2.747, 8.111], [-6.1, 2.753, 8.123], [-4.576, 4.784, 8.81], [-1.515, 4.757, 8.817], [-7.596, 4.807, 8.874], [-4.551, 2.97, 9.535], [-1.52, 2.877, 9.542], [-7.614, 2.948, 9.576], [-4.54, 1.067, 9.781], [-1.542, 0.978, 9.743], [-7.655, 1.016, 9.858], [-6.077, 0.096, 10.074], [-4.568, 6.137, 10.069], [-1.579, 6.098, 10.078], [-3.026, 3.156, 10.749], [-9.107, 3.095, 10.81], [-6.087, 3.108, 10.829], [-4.761, 5.832, 11.837], [-6.038, 0.091, 11.903], [-1.578, 5.829, 11.876], [-7.746, 1.38, 12.294], [-4.268, 1.795, 12.273], [-1.436, 3.646, 12.495], [-6.402, 4.549, 12.585], [-1.718, 0.136, 13.305], [-2.525, 2.093, 13.708], [-5.76, 1.077, 16.292], [-8.154, 3.505, 16.292], [-10.531, 5.957, 16.381], [-2.429, 2.332, 16.063], [-4.852, 4.705, 16.32], [-4.345, 2.698, 17.484], [-6.78, 5.17, 17.534], [-7.653, 1.495, 17.579], [-10.083, 3.943, 17.539], [-3.426, 6.383, 17.448], [-8.672, 5.587, 18.826], [-9.648, 1.92, 18.733], [-2.924, 4.333, 18.735], [-3.811, 0.706, 18.719], [-6.267, 3.126, 18.794], [-4.478, 2.799, 22.72], [-6.843, 5.216, 22.738], [-7.829, 1.524, 22.715], [-10.22, 3.99, 22.708], [-3.549, 6.435, 22.702], [-3.059, 4.416, 23.924], [-3.958, 0.749, 23.966], [-6.429, 3.158, 23.884], [-8.832, 5.637, 23.906], [-9.751, 1.94, 23.98], [-5.942, 1.166, 25.154], [-8.291, 3.685, 25.162], [-10.808, 5.977, 25.242], [-2.587, 2.36, 25.135], [-4.833, 4.992, 25.37]]}}], "notes_on_the_results": {"notes": ["in cells 1, 2 and 3 one or more of the contact's atoms have at least four O neighbours, as in their oxide, which the mixed layer's thickness can miss; the barrier is that of this reacted interface", "in cells 1, 2 and 3 the two interfaces together hold much more O than the semiconductor's formula gives, as the search could add and remove atoms; a real contact with less O to draw on could have another barrier", "at electron barriers under 0.31 eV the Fermi level is inside r²SCAN's own conduction band, whose electrons may hold the barrier up", "in all of its cells the two crystals have mixed, so the interface isn't abrupt: the barrier there is that of the mixed layer found, and not of the contact's own crystal and face, and the interface energy includes the heat of that reaction, as far as this thin cell and short search let it go", "the search could add or remove atoms at the chemical potentials given, as if from a reservoir, and the interface energy includes what that gained; had the two crystals been their only source, with pure elements left over, the same cells would give −0.72 J/m², or less if those elements reacted in turn", "the valence edge is the highest level on the k-mesh, without spin–orbit coupling, so the gap and the hole barrier may be a little over this method's converged values"]}, "run_times": ["structure search with the learned potential PET-MAD, 3 runs (168 to 226 atoms): 578 to 942 s each on 16 vCPUs (AMD EPYC, Intel Xeon).", "r²SCAN relaxation, 3 runs (168 to 226 atoms): 283 to 1,062 s each on 16 vCPUs (AMD EPYC, Intel Xeon).", "r²SCAN single point (170 atoms): 1,305 s on 16 vCPUs (Intel Xeon).", "r²SCAN single point, 2 runs (168 to 226 atoms): 262 to 431 s each on 16 vCPUs (AMD EPYC, Intel Xeon)."]}